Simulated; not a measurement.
{"formula": "Ba3Pt2Zn", "space_group": "Pnma", "property": "orbital make-up of the electronic states", "method": {"name": "r²SCAN, with Löwdin's projections of the states", "program": "our DFT code", "known_error": "In our tests on 61 crystals, our DFT code and VASP agreed within 0.05 eV on a centre and 1 point on a share nine times in ten, but another choice of orbitals often changes a share by 10 to 60% of itself, and typically moves a centre by 0.1 eV, or by 0.3 for an early metal's d and 0.7 for a metal's p."}, "notes": ["Our DFT code projects the states on free atoms' orbitals, made orthogonal by Löwdin's method, and our own script averages over energy, so counts and shares are approximate.", "A shell's centre is the mean energy of the middle 80% of its filled states, over all its element's atoms, and its marks are the means around their 10% and 90% points. Its count includes its share of the bonds, so a formally empty shell has one too.", "In our tests against measurement (in arXiv:1505.05245 and arXiv:2007.11150), r²SCAN put the d states of Zn and Cd 1.6 to 3.2 eV too high.", "Energies are from the Fermi level, and states are counted down to −12 eV, or −17 for Ba 5p and Zn 3d. A shell may have gaps between its marks, so its centre is a mean and needn't be a level. Weight in a distant band can pull a mark far out, and the centre too.", "Densities of states are of both spins, and are converged to about 5%, except beside narrow peaks and in dips. Those at the Fermi level are averaged over about 0.1 eV, so beside a steep edge they take in its tail.", "The rest of the states lies in shells that aren't named, such as most elements' outer s, or in no orbital, as between the atoms. Most metals' empty p shells aren't projected on, so their neighbours' counts and shares take in part of that weight.", "The empty d shell of Ba is projected on for the shares, and not for the counts.", "The d shell of Ba is wide enough to take in part of the neighbours' states, so its weight at the Fermi level can be too high.", "These states are calculated without spin–orbit coupling, which would split Ba 5p and Pt 5d."], "structure": {"cell": {"a": 12.565, "b": 4.558, "c": 13.186}, "sites": [["Ba", "4c", 0.0682, 0.25, 0.1149], ["Ba", "4c", 0.1877, 0.25, 0.8038], ["Ba", "4c", 0.377, 0.25, 0.053], ["Pt", "4c", 0.307, 0.25, 0.4713], ["Pt", "4c", 0.4515, 0.25, 0.823], ["Zn", "4c", 0.1315, 0.25, 0.3631]], "relaxed_in": "r²SCAN", "starting_structure": "a calculated one from the Alexandria database"}, "values": {"filled_shells": {"Ba 5p": {"electrons_per_atom": 6.0, "centre_eV": -14.12, "lower_mark_eV": -14.5, "upper_mark_eV": -13.9}, "Pt 5d": {"electrons_per_atom": 9.5, "centre_eV": -2.83, "lower_mark_eV": -3.4, "upper_mark_eV": -2.5}, "Zn 3d": {"electrons_per_atom": 10.0, "centre_eV": -7.45, "lower_mark_eV": -7.5, "upper_mark_eV": -7.4}}, "states_at_the_fermi_level_per_eV_per_atom": 0.47, "mean_states_per_eV_per_atom_in_ranges_from_the_fermi_level": {"−1.5 to 0 eV": 0.38, "−0.3 to 0 eV": 0.53, "0 to 0.3 eV": 0.45, "0 to 1.5 eV": 0.92}, "shares_at_the_fermi_level_percent": {"Ba 5d": 58, "Pt 5d": 7, "the rest": 34}, "states_at_the_fermi_level_per_eV_per_atom_of_its_element": {"Ba 5d": 0.54, "Pt 5d": 0.1, "Zn 3d": 0.005}}, "ground_state": {"method": "r²SCAN", "program": "our DFT code", "energy_above_hull_meV_per_atom": 26, "magnetic_order": "none"}, "notes_on_the_results": {"notes": ["Within 1.5 eV of the Fermi level the density of states, per eV and atom and averaged over about 0.1 eV, is highest (1.22) at +1.45 eV. Within 1.5 eV of the Fermi level it is lowest (0.18) at −0.75 eV."]}, "run_times": {"this_property": ["Our DFT code, r²SCAN single point with density of states, 2 runs (24 atoms, 72 k-points, 450-point k-mesh for the density of states): 2.2 to 5.8 min each on 16 vCPUs (Intel Xeon).", "Of these, the runs added for the analysis of the shells (methods run: r²SCAN) used 36 vCPU-minutes.", "Of these, the runs added for the analysis of the Fermi level (methods run: r²SCAN) used 92 vCPU-minutes.", "A calculation may also rest on runs that weren't added for it."]}}